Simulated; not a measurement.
{"series": "Loss of OH from Ti(OH)ₙCl₄₋ₙ as a radical, in the gas", "what_changes": "the number of OH ligands, n", "about": "These values are gathered from the members' own records, and the series may have further members that aren't given here. A pair of members is compared in the methods that have both. The methods disagree on it if two put it in opposite orders, each by more than any stated margin, and it's otherwise too close to tell if one is within that margin. Signs are counted likewise. A percentage is null where the mean size is within the margin. Agreement between methods doesn't show that they're right.", "quantities": [{"quantity": "the reaction's enthalpy at 298 K, in kJ/mol", "methods_and_checks": ["Single points, in Gaussian bases, on PBE0-D3(BJ) structures, with shared vibrational and spin–orbit terms. CCSD(T) is in a triple-zeta basis, with MP2's correction to quadruple zeta. A member may never have been made. The check that follows covers only the members that are marked as within it. On 30 measured transition metals' bond enthalpies (nearly all to F, Cl or methyl, and none of them to Zr or Hf), ωB97M-V is off by a mean of 18 kJ/mol (4.8%), and passes the marks that were set beforehand."], "members": [{"member": "TiCl3(OH)", "ωB97M-V": 406.2, "PBE0-D3(BJ)": 412.4, "r²SCAN-D4": 444.2, "ωB97M(2)": 430.3, "CCSD(T)": 430.4}, {"member": "TiCl2(OH)2", "ωB97M-V": 409.8, "PBE0-D3(BJ)": 415.6, "r²SCAN-D4": 447.1, "ωB97M(2)": 429.7, "CCSD(T)": 430.4}, {"member": "TiCl(OH)3", "ωB97M-V": 417.8, "PBE0-D3(BJ)": 422.2, "r²SCAN-D4": 451.8, "ωB97M(2)": 434.6, "CCSD(T)": 436.2}, {"member": "Ti(OH)4", "ωB97M-V": 424.6, "PBE0-D3(BJ)": 427.0, "r²SCAN-D4": 453.9, "ωB97M(2)": 438.3, "CCSD(T)": 440.4}], "agreement": {"margin": 4.0, "all methods": {"on_each_member's_sign": {"agree": 4, "disagree": 0}, "on_each_pair's_order": {"agree": 4, "disagree": 0, "too_close_to_tell": 2}}, "PBE0-D3(BJ) against ωB97M-V": {"on_each_member's_sign": {"agree": 4, "disagree": 0}, "on_each_pair's_order": {"agree": 5, "disagree": 0, "too_close_to_tell": 1}, "mean_difference": 4.7, "mean_absolute_difference_as_percent_of_the_mean_size": 1.1, "mean_absolute_difference_in_changes_between_members_as_percent_of_their_mean_size": 20.3}, "r²SCAN-D4 against ωB97M-V": {"on_each_member's_sign": {"agree": 4, "disagree": 0}, "on_each_pair's_order": {"agree": 4, "disagree": 0, "too_close_to_tell": 2}, "mean_difference": 34.6, "mean_absolute_difference_as_percent_of_the_mean_size": 8.4, "mean_absolute_difference_in_changes_between_members_as_percent_of_their_mean_size": 46.5}, "ωB97M(2) against ωB97M-V": {"on_each_member's_sign": {"agree": 4, "disagree": 0}, "on_each_pair's_order": {"agree": 4, "disagree": 0, "too_close_to_tell": 2}, "mean_difference": 18.6, "mean_absolute_difference_as_percent_of_the_mean_size": 4.5, "mean_absolute_difference_in_changes_between_members_as_percent_of_their_mean_size": 54.3}, "CCSD(T) against ωB97M-V": {"on_each_member's_sign": {"agree": 4, "disagree": 0}, "on_each_pair's_order": {"agree": 5, "disagree": 0, "too_close_to_tell": 1}, "mean_difference": 19.7, "mean_absolute_difference_as_percent_of_the_mean_size": 4.8, "mean_absolute_difference_in_changes_between_members_as_percent_of_their_mean_size": 43.4}}}, {"quantity": "the length of the bond that breaks, in Å", "methods_and_checks": ["Relaxed in PBE0-D3(BJ), in the DFT code. On 33 measured gas-phase bond lengths, PBE0-D3(BJ) is off by a mean of 0.009 Å (0.5%), and passes the marks that were set beforehand."], "members": [{"member": "TiCl3(OH)", "PBE0-D3(BJ)": 1.748}, {"member": "TiCl2(OH)2", "PBE0-D3(BJ)": 1.769}, {"member": "TiCl(OH)3", "PBE0-D3(BJ)": 1.782}, {"member": "Ti(OH)4", "PBE0-D3(BJ)": 1.802}]}]}